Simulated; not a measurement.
{"formula": "Bi2Ti4O11", "space_group": "C2/m", "property": "Seebeck coefficient against doping and temperature", "of": {"carriers": "electrons"}, "method": {"name": "Boltzmann equation at a constant relaxation time, on HSE06's bands with spin–orbit coupling, as our own script fitted them to its levels and r²SCAN's", "program": "The DFT code and BoltzTraP2 26.3.1", "known_error": "In our only tests with gaps over 1 eV in r²SCAN, on three oxides and TiCoSb, whose gaps reach 2.2 eV, it fell short of all 14 measured coefficients, typically by a third."}, "notes": ["BoltzTraP2 interpolated the bands from 370 k-points that symmetry leaves distinct, and misses further points near the edges by about 2 meV.", "Each mass is that of one parabolic band with as many electrons and the same conductivity or Seebeck coefficient.", "The values without an axis are for grains of all orientations side by side. In so low a symmetry the axes are the conductivity's principal ones, which are found anew at each doping and temperature.", "While one sign of carrier conducts, the coefficient depends on how the relaxation time changes with energy, and not on its length. The second set of values has scattering in proportion to the density of states, which in doped crystals missed measurements by more, nearly always falling short, and sometimes had the wrong sign.", "Doping only moves the Fermi level in the static crystal's bands, which is crude at 10²¹ per cm³. Phonon drag and polarons are left out, and whether the crystal can be so doped or so heated isn't calculated."], "caution": "Some of these results are doubtful; see the notes after them.", "structure": {"cell": {"a": 14.723, "b": 3.777, "c": 10.164, "beta": 132.79}, "sites": [["Bi", "4i", 0.3898, 0, 0.1404], ["Ti", "4i", 0.1191, 0, 0.5331], ["Ti", "4i", 0.1618, 0, 0.2183], ["O", "2a", 0, 0, 0], ["O", "4i", 0.0633, 0, 0.6683], ["O", "4i", 0.1255, 0, 0.3551], ["O", "4i", 0.2094, 0, 0.0501], ["O", "4i", 0.2994, 0, 0.7601], ["O", "4i", 0.3547, 0, 0.4291]], "relaxed_in": "r²SCAN", "starting_structure": "a calculated one from the Materials Project"}, "values": {"seebeck_coefficient_microvolt_per_K": null}, "ground_state": {"method": "r²SCAN", "program": "dft", "energy_above_hull_meV_per_atom": 0, "magnetic_order": "none"}, "notes_on_the_results": {"notes": ["The fit to HSE06's levels misses by more than our check allows. So the figures are only a guide, and aren't counted as this crystal's values.", "The bands are r²SCAN's, corrected by a fit to HSE06's own levels at 66 k-points. Near the edges the fit misses a point that is left out of it by about 34 meV, on average.", "The bands have a gap of 3.38 eV, against a gap of 2.50 eV in r²SCAN with spin–orbit coupling.", "Within 0.3 eV of their bottom, the conduction bands have minima at the zone-boundary point k = (1, 0, 0) (one valley), at the zone-boundary point k = (0, 0, 0.5) (one valley, 0.14 eV higher) and at a point near k = (0.78, 0, −0.81) (2 valleys, 0.21 eV higher). Here k is in the reciprocal axes of the conventional cell. Near the conduction band's bottom the fit misses one of HSE06's own levels by 71 meV, so a valley there may be only the fit's, and the electrons' masses and coefficients may be well off. Valleys with a barrier of under 15 meV between them count as one.", "The highest power factor is sought among the dopings of 10¹⁷ to 10²¹ per cm³ that give the coefficient the carriers' own sign, and leave the Fermi level within 0.5 eV of the gap. At 300, 600 and 900 K it is still rising at one of those limits. At 300 K its coefficient is under 100 μV/K in size, so the carriers' own conduction of heat would leave a poor thermoelectric.", "The remaining notes are on the crystal's structure and ground state.", "Without spin–orbit coupling, a wide gap in r²SCAN of an oxide of Bi is typically within about 10% of the measured edge of absorption."]}, "run_times": {"this_property": ["r²SCAN+SOC single point with band energies, 8 runs (17 atoms, 48 k-points): from 24 s (bands at 12 k-points) to 3.0 min (bands at 83 k-points) on 16 vCPUs, summing to 14 min.", "Gaussian-process model of a hybrid's correction to the bands, 5 runs: 1 to 3 s each on 4 vCPUs (Intel Xeon), summing to 11 s.", "HSE06+SOC single point with band energies, 5 runs (17 atoms, 24 k-points, light settings): from 6.4 min to 17 min (both of those: bands at 12 k-points) on 16 vCPUs, summing to 53 min.", "BoltzTraP2, band interpolation and Boltzmann transport (17 atoms, 14 bands, 370 irreducible k-points): 24 s on 4 vCPUs (Intel Xeon).", "BoltzTraP2, band interpolation and search for valleys (17 atoms, 14 bands, 370 irreducible k-points): 15 s on 4 vCPUs (Intel Xeon).", "Together these used 18 vCPU-hours."]}}